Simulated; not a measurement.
{"formula": "Ti3Al", "space_group": "P6_3/mmc", "property": "electric field gradients and quadrupole couplings", "method": {"name": "r²SCAN", "program": "dft", "known_error": "In our tests on 74 crystals, 83 quadrupole couplings of various elements lay typically 10% from the measured ones, and within 25% four times in five, though small ones can be far off."}, "notes": ["The gradients are for atoms at rest. Vzz is the tensor's principal value of largest size. A coupling is the size of eQVzz/h, for the isotope's tabulated quadrupole moment Q (Stone, IAEA, INDC(NDS)-0833, 2021)."], "caution": "Some of these results are doubtful; see the notes after them.", "values": {"sites": {"Ti": {"Vzz_1e21_V_per_m2": -2.08, "asymmetry": 0.0, "isotope": "49Ti", "quadrupole_coupling_size_MHz": 12.4, "highest_NQR_line_MHz": 2.66}, "Al": {"Vzz_1e21_V_per_m2": -0.01}}}, "structure": {"cell": {"a": 5.747, "c": 4.631}, "sites": [["Ti", "6h", 0.8298, 0.6596, 0.25], ["Al", "2c", "1/3", "2/3", 0.25]], "relaxed_in": "r²SCAN", "starting_structure": "a calculated one from the Materials Project"}, "ground_state": {"method": "r²SCAN", "program": "dft", "energy_above_hull_meV_per_atom": 0, "magnetic_order": "none"}, "notes_on_the_results": {"notes": ["By Löwdin's projections, Al's p orbital along the axis of Vzz holds 0.94 electrons, and the two across it 0.93 each on average. These counts move charge from anions to cations, so they compare only between sites with like neighbours, and to about 0.03 electron. So small an imbalance says little about the gradient.", "At Ti, a coarser mesh of k-points may change the gradient by up to a quarter, or by 0.04 × 10²¹ V/m² where it is small.", "At Al the asymmetry comes out as 0.00, with Vzz along c, and 27Al's coupling and highest NQR line as 0.019 and 0.006 MHz. Only Vzz is given as a value, and it shows only that the gradient is near zero, since in a metal so small a one may be mostly the k-mesh's noise.", "The remaining notes are on the crystal's structure and ground state.", "Learned potentials relaxed some other structures of this formula and put them higher, and DFT didn't calculate them, so one may still be lower."]}, "run_times": {"this_property": ["r²SCAN single point with electric field gradients (8 atoms, 3,528 k-points): 10 s on 16 vCPUs (Intel Xeon).", "r²SCAN single point with electric field gradients (8 atoms, 1,694 k-points): 10 s on 4 vCPUs (AMD EPYC).", "r²SCAN single point (8 atoms, 891 k-points): 10 s on 4 vCPUs (AMD EPYC).", "Together these used 4.0 vCPU-minutes."]}}